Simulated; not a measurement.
{"step": "SiClI3* → SiI3* + Cl*", "face": "ZrSi₂(021)", "about": "Part of a network of reactions for the thermal atomic layer deposition of ZrSi2 on itself. The slab was cut from the crystal at rev-vdW-DF2's lattice (a = 3.698, b = 14.789, c = 3.674 Å), and is 8.9 Å thick, with its lowest 56% of atoms held and Si outermost. In rev-vdW-DF2 it had the lowest surface energy, by only 2.8%, of 36 endings of 9 low-index faces that aren't polar, each in its smallest cell, at chemical potentials midway between those of the film's equilibria with its two neighbouring solids. In rev-vdW-DF2's tests of this slab with Cl, CO and an adatom, a finer k-mesh than the energies' moved an energy of adsorption by up to 0.02 eV (1.3%), a wider cell (where the site was the same) by 0.03 eV (2.3%), and more held layers by 0.10 eV (7.1%), where the percentages are of those energies' mean size. By rev-vdW-DF2's static energies this ending would take up more Si even at the film's Si-poor limit, so a lone fragment here binds to a face that would probably be partly covered.", "method": "Plane-wave PAW DFT in our DFT code. rev-vdW-DF2 made the structures and vibrations, from starts that learned potentials proposed, and r²SCAN+rVV10, optB88-vdW and RPBE are single points on those structures. optB88-vdW is close kin to rev-vdW-DF2, so their agreement shows little, and RPBE has no dispersion, so it binds large fragments too weakly. A star marks what is adsorbed. Each fragment is alone in its cell on a clean face, where a film that grows is crowded and rough. Energies are electronic, with no zero-point energy unless they say so. The slab is Zr18Si36, with its lowest 30 atoms held, in a cell of 0.92 nm² by 27.5 Å, with a dipole correction. Its k-mesh is 2×2 shifted for structures and 3×3 for energies, which are extrapolated from a Gaussian smearing of 0.2 eV. Each energy had a search for lower electronic states. rev-vdW-DF2's also tested for a magnet, and the other methods have spin only where it found one. Wavenumbers are with the slab held still, so by the reduced mass the stretch of a bond to one of its atoms is too low, by up to about half where that atom is much the lighter. Reactants and products are each at their lowest found, and apart, from runs that aren't among those timed here. For a metal complex that any cycle doses, a whole silane, H2, O2, O3 and N2O, that is only among the forms in which it lands from the gas. Free molecules and solids were relaxed in rev-vdW-DF2 too, in cells and meshes of their own, and each method has one cutoff for them and the slab. Atoms count as bonded within 1.22 times the sum of their covalent radii plus 0.1 Å, and hollows of different stacking aren't told apart.", "search": "The learned potential PET-MAD began 36 scans and 80 guesses with the bonds half made, and refined the lowest. Another learned potential climbed from 32 copies of the lowest tops. DFT tried 4 of the lowest paths, and a lower one may exist. Moves between sites and conformers are taken to be faster than the step. One calculator jumped between all these structures, which is the likely cause of any warning on its trajectory's energy.", "known_errors": ["Against 15 barriers of small molecules on Ru, Rh, Ir and NiAl, derived from measurements (three are those of functionals that match molecular beams, one of them RPBE), the mean absolute error was 0.41 eV (46% of the mean size) in rev-vdW-DF2, 0.50 (55%) in r²SCAN+rVV10, 0.35 (39%) in optB88-vdW and 0.16 (18%) in RPBE. On average rev-vdW-DF2 put the 7 from the gas 0.56 eV (77%) too low, the 5 splittings on the surface 0.29 eV (31%) too low and the 3 recombinations 0.28 eV (22%) too high. In rev-vdW-DF2, 29 differences between them of over 0.2 eV (0.87 on average) were 58% off, and 86% had the right sign. So rev-vdW-DF2 missed our pass mark (0.2 eV and 25%, with differences under 50% off and 85% right in sign). RPBE met it. Trends between faces are barely tested. No measured case had a halogen, a precursor or a large ligand, or was on Mo or a silicide.", "A random 162 steps were searched again on PET-MAD alone, about three times as hard and from another seed. In rev-vdW-DF2 its top was over 0.1 eV lower (about 14% of a typical barrier) in 24, and that much higher in 11. Only 10 of the lower ones were converged saddles that lead to the products, and those were at most 0.5 eV lower.", "As a test of the program alone, VASP made r²SCAN+rVV10 single points on the same structures for 1099 steps of smaller fragments without spin. Its barriers differed from our DFT code's by a mean 0.004 eV (0.6% of their mean size), and by at most 0.03."], "outcome": "On the lowest proposed path DFT couldn't converge this step's saddle, so the barrier is only an estimate, which may be too high or too low. The top is no stationary point: DFT relaxed it with its reacting coordinates held where PET-MAD's path was highest, and with springs on any other bond within the adsorbate that was about to part. ", "reaction_energy_eV": {"rev-vdW-DF2": -1.59, "r²SCAN+rVV10": -1.88, "optB88-vdW": -1.55, "RPBE": -1.5, "range": "0.38 eV, 23% of their mean size (0.33 eV without RPBE)", "signs": "agree"}, "in_rev-vdW-DF2": {"apart": {"SiClI3*": "I to 1 Zr (×3)", "Cl*": "Cl to 1 Si and 1 Zr", "SiI3*": "Si to 1 Si; I to 1 Zr (×2)"}, "at_the_top": {"bonds_to_the_slab_Å": {"I5–Si(s)": [2.92], "I5–Zr(s)": [3.0]}, "own_bonds_Å": {"Cl1–Si2": 2.09, "Si2–I3": 2.49, "Si2–I4": 2.53, "Si2–I5": 2.72}, "bader_charge_e": -0.29, "bader_charges_e": {"Cl1": -0.71, "Si2": 1.43, "I3": -0.39, "I4": -0.36, "I5": -0.26}, "work_function_eV": {"clean": 4.95, "with_it": 5.14}, "d_band_centre_of_the_bonded_atoms_when_clean_eV": 1.3, "largest_move_of_a_slab_atom_Å": 0.17, "wavenumbers_cm-1": "6 11 19 26 34 51 64 67 73 105 108 150 312 347 485", "structure_Å": "Cl1 0.00 0.00 5.43; Si2 -0.75 -0.25 3.49; I3 -2.45 -2.07 3.55; I4 -1.92 1.90 2.87; I5 1.26 -0.97 1.82; Zr(s) 0.48 -0.31 -1.00; Si(s) 2.80 -1.85 -0.51"}}, "notes": ["SiClI3* is taken as it lands from the gas, with no full bond from its Si to the slab. A form with one may be much lower, and may be the one in which it lands on another face.", "In RPBE the reactant lies above the free molecule at this structure, so that method's rates here mean little.", "In r²SCAN+rVV10, optB88-vdW, RPBE the top lies below the reactants or the products, so the barrier is only the rise to the higher of those."], "run_times": ["a search for a fragment's poses with the learned potential PET-MAD (59 atoms): 426 s on 16 vCPUs (Intel Xeon).", "a search for a step's saddles with the learned potential PET-MAD (59 atoms): 2,179 s on 16 vCPUs (AMD EPYC).", "rev-vdW-DF2 search for a saddle and its ends in our DFT code, with the learned potential PET-MAD choosing the steps (59 atoms): 535 s on 16 vCPUs (AMD EPYC).", "rev-vdW-DF2 relaxation of a slab in our DFT code (54 atoms): 18 s on 16 vCPUs (AMD EPYC).", "rev-vdW-DF2 single point on a slab in our DFT code, with a search for lower electronic states, 3 runs (54 to 59 atoms): 10 to 330 s each on 16 vCPUs (AMD EPYC, Intel Xeon).", "r²SCAN+rVV10 single point on a slab in our DFT code, with a search for lower electronic states, 2 runs (54 to 59 atoms): 107 to 227 s each on 16 vCPUs (Intel Xeon).", "optB88-vdW single point on a slab in our DFT code, with a search for lower electronic states, 2 runs (54 to 59 atoms): 26 to 75 s each on 16 vCPUs (AMD EPYC, Intel Xeon).", "RPBE single point on a slab in our DFT code, with a search for lower electronic states, 2 runs (54 to 59 atoms): 39 to 42 s each on 16 vCPUs (Intel Xeon).", "searches for saddles and their ends with a learned potential, and not DFT (59 atoms): 23 s on one shared H100.", "rev-vdW-DF2 force constants of an adsorbate by finite differences in our DFT code (59 atoms): 321 s on 16 vCPUs (AMD EPYC)."]}